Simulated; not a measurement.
{"formula": "Ba4GeBi", "space_group": "C2/c", "property": "orbital make-up of the electronic states", "method": {"name": "r²SCAN, with Löwdin's projections of the states", "program": "our DFT code", "known_error": "In our tests on 61 crystals, our DFT code and VASP agreed within 0.05 eV on a centre and 1 point on a share nine times in ten, but another choice of orbitals often changes a share by 10 to 60% of itself, and typically moves a centre by 0.1 eV, or by 0.3 for an early metal's d and 0.7 for a metal's p."}, "notes": ["Our DFT code projects the states on free atoms' orbitals, made orthogonal by Löwdin's method, and our own script averages over energy, so counts and shares are approximate.", "A shell's centre is the mean energy of the middle 80% of its filled states, over all its element's atoms, and its marks are the means around their 10% and 90% points. Its count includes its share of the bonds, so a formally empty shell has one too.", "Energies are from the Fermi level, and states are counted down to −17 eV. A shell may have gaps between its marks, so its centre is a mean and needn't be a level. Weight in a distant band can pull a mark far out, and the centre too.", "Densities of states are of both spins, and are converged to about 5%, except beside narrow peaks and in dips. Those at the Fermi level are averaged over about 0.1 eV, so beside a steep edge they take in its tail.", "The rest of the states lies in shells that aren't named, such as most elements' outer s, or in no orbital, as between the atoms. Most metals' empty p shells aren't projected on, so their neighbours' counts and shares take in part of that weight.", "The empty d shell of Ba is projected on for the shares, and not for the counts.", "The d shell of Ba is wide enough to take in part of the neighbours' states, so its weight at the Fermi level can be too high.", "These states are calculated without spin–orbit coupling, which would split Ba 5p and Bi 6p."], "caution": "The crystal's structure or ground state is in some doubt; see the notes after the results.", "structure": {"cell": {"a": 10.776, "b": 15.216, "c": 7.972, "beta": 123.26}, "sites": [["Ba", "8f", 0.1134, 0.1708, 0.0835], ["Ba", "8f", 0.212, 0.4399, 0.2851], ["Ge", "4e", 0, 0.999, 0.25], ["Bi", "4e", 0, 0.6356, 0.25]], "relaxed_in": "r²SCAN", "starting_structure": "a calculated one from the Alexandria database"}, "values": {"filled_shells": {"Ba 5p": {"electrons_per_atom": 6.0, "centre_eV": -14.65, "lower_mark_eV": -15.0, "upper_mark_eV": -14.4}, "Ge 4s": {"electrons_per_atom": 1.8, "centre_eV": -7.55, "lower_mark_eV": -7.8, "upper_mark_eV": -6.9}, "Ge 4p": {"electrons_per_atom": 4.2, "centre_eV": -1.34, "lower_mark_eV": -2.9, "upper_mark_eV": -0.7}, "Bi 6s": {"electrons_per_atom": 1.9, "centre_eV": -10.6, "lower_mark_eV": -10.8, "upper_mark_eV": -10.5}, "Bi 6p": {"electrons_per_atom": 4.9, "centre_eV": -2.15, "lower_mark_eV": -2.6, "upper_mark_eV": -1.4}}, "states_at_the_fermi_level_per_eV_per_atom": 0.45, "mean_states_per_eV_per_atom_in_ranges_from_the_fermi_level": {"−1.5 to 0 eV": 0.67, "−0.3 to 0 eV": 0.28, "0 to 0.3 eV": 0.7, "0 to 1.5 eV": 1.15}, "shares_at_the_fermi_level_percent": {"Ba 5d": 71, "Ge 4p": 10, "Bi 6p": 3, "Bi 6s": 1, "the rest": 15}, "states_at_the_fermi_level_per_eV_per_atom_of_its_element": {"Ba 5d": 0.48, "Ge 4s": 0.009, "Ge 4p": 0.28, "Bi 6s": 0.017, "Bi 6p": 0.071}}, "ground_state": {"method": "r²SCAN", "program": "our DFT code", "energy_above_hull_meV_per_atom": 70, "magnetic_order": "ferromagnetic"}, "notes_on_the_results": {"notes": ["Within 1.5 eV of the Fermi level the density of states, per eV and atom and averaged over about 0.1 eV, is highest (2.00) at −1.20 eV. It stays above half of that from −1.43 to −1.07 eV. Within 1.5 eV of the Fermi level it is lowest (0.22) at −0.25 eV.", "The remaining notes are on the crystal's structure and ground state.", "DFT often gives a metal weak moments that the real one lacks, so this one's may not be real."]}, "run_times": {"this_property": ["Our DFT code, r²SCAN single point with density of states, 2 runs (12 atoms, 5×5×5 k-mesh, 10×10×10 k-mesh for the density of states, spin-polarised): 3.9 to 4.1 min each on 16 vCPUs (AMD EPYC).", "Of these, the runs added for the analysis of the shells (methods run: r²SCAN) used 63 vCPU-minutes.", "Of these, the runs added for the analysis of the Fermi level (methods run: r²SCAN) used 65 vCPU-minutes.", "A calculation may also rest on runs that weren't added for it."]}}